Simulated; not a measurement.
{"formula": "NaAu4Ga2", "space_group": "P2_1/c", "property": "electric field gradients and quadrupole couplings", "method": {"name": "r²SCAN", "program": "dft", "known_error": "These runs use's own PAW data, which differ from the ground state's."}, "notes": ["The gradients are for atoms at rest. Vzz is the tensor's principal value of largest size. A coupling is the size of eQVzz/h, for the isotope's tabulated quadrupole moment Q (Stone, IAEA, INDC(NDS)-0833, 2021). A site's number counts its element's sites in the structure's order.", "Spin–orbit coupling is left out, which can move the gradients at and beside Au. In our tests it moved some heavy elements' by next to nothing, and Bi's in Bi₂Se₃ by over half."], "caution": "Some of these results are doubtful; see the notes after them.", "structure": {"cell": {"a": 8.267, "b": 7.387, "c": 9.293, "beta": 115.38}, "sites": [["Na", "4e", 0.2122, 0.0443, 0.1757], ["Au", "4e", 0.1486, 0.7191, 0.9267], ["Au", "4e", 0.167, 0.1019, 0.8403], ["Au", "4e", 0.3636, 0.1066, 0.5368], ["Au", "4e", 0.3801, 0.6463, 0.2666], ["Ga", "4e", -0.0002, 0.1303, 0.3855], ["Ga", "4e", 0.4849, 0.671, 0.5848]], "relaxed_in": "r²SCAN", "starting_structure": "a measured one from the Crystallography Open Database"}, "values": {"sites": {"Na": {"Vzz_1e21_V_per_m2": -0.32, "asymmetry": 0.56, "isotope": "23Na", "quadrupole_coupling_size_MHz": 0.801, "highest_NQR_line_MHz": 0.421}, "Au1": {"Vzz_1e21_V_per_m2": 13.8, "asymmetry": 0.23, "Vzz_axis": "at 51° to its shortest bond (to Ga)", "isotope": "197Au", "quadrupole_coupling_size_MHz": 183, "highest_NQR_line_MHz": 92.1}, "Au2": {"Vzz_1e21_V_per_m2": 23.6, "asymmetry": 0.4, "Vzz_axis": "at 77° to its shortest bond (to Ga)", "isotope": "197Au", "quadrupole_coupling_size_MHz": 312, "highest_NQR_line_MHz": 160}, "Au3": {"Vzz_1e21_V_per_m2": 18.3, "asymmetry": 0.5, "Vzz_axis": "at 59° to its shortest bond (to Ga)", "isotope": "197Au", "quadrupole_coupling_size_MHz": 242, "highest_NQR_line_MHz": 126}, "Au4": {"Vzz_1e21_V_per_m2": 10.8, "asymmetry": 0.33, "Vzz_axis": "at 87° to its shortest bond (to Ga)", "isotope": "197Au", "quadrupole_coupling_size_MHz": 143, "highest_NQR_line_MHz": 73.0}, "Ga1": {"Vzz_1e21_V_per_m2": 3.6, "asymmetry": 0.87, "isotope": "69Ga", "quadrupole_coupling_size_MHz": 14.9, "highest_NQR_line_MHz": 8.33}, "Ga2": {"Vzz_1e21_V_per_m2": 5.55, "asymmetry": 0.53, "isotope": "69Ga", "quadrupole_coupling_size_MHz": 22.9, "highest_NQR_line_MHz": 12.0}}}, "ground_state": {"method": "r²SCAN", "program": "dft", "energy_above_hull_meV_per_atom": 0, "magnetic_order": "none"}, "notes_on_the_results": {"notes": ["By Löwdin's projections in the DFT code, Au1's d orbitals hold 9.67 electrons, and dxy + dx²−y² − (dxz + dyz)/2 − dz² is −0.06, with z along the axis of Vzz; Au2's d orbitals hold 9.68 electrons, and dxy + dx²−y² − (dxz + dyz)/2 − dz² is −0.10, with z along the axis of Vzz; Au3's d orbitals hold 9.71 electrons, and dxy + dx²−y² − (dxz + dyz)/2 − dz² is −0.05, with z along the axis of Vzz. These counts move charge from anions to cations, so they compare only between sites with like neighbours, and to about 0.03 electron. A positive imbalance makes Vzz more positive, but uneven p orbitals, which aren't counted, often outweigh it.", "The gradient at Au1, Au2, Au3 and Au4 is less sure than the known error says. Those of linear gold(I) were 11 to 38% too small, and those of square-planar gold(III) up to 1.9 mm/s off, most of all where the measured one is near zero.", "At Na, Ga1 and Ga2, a coarser mesh of k-points may change the gradient by up to a quarter, or by 0.04 × 10²¹ V/m² where it is small.", "Where the asymmetry is near 1, Vzz's sign and axis say little."]}, "run_times": {"this_property": ["r²SCAN single point with electric field gradients (28 atoms, 216 k-points): 78 s on 16 vCPUs (Intel Xeon).", "r²SCAN single point with electric field gradients on a coarser k-mesh as a check (28 atoms, 120 k-points): 4.0 min on 4 vCPUs (Intel Xeon).", "r²SCAN single point (28 atoms, 192 k-points): 1.7 min on 16 vCPUs (Intel Xeon).", "Together these used 64 vCPU-minutes."]}}